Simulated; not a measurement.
{"formula": "CsZnPO4", "space_group": "Pnma", "property": "band gap", "method": {"name": "HSE06, without phonons or spin–orbit coupling, but for the values that name the coupling", "program": "dft", "known_error": "In our tests on crystals other than halides to which it gave 4 to 6 eV, HSE06 missed 14 measured band gaps by 0.4 eV on average, nearly always too narrow, and 28 edges of absorption by as much, either way."}, "notes": ["Coordinates of k are in the reciprocal axes of the conventional cell."], "caution": "The crystal's structure or ground state is in some doubt; see the notes after the results.", "structure": {"cell": {"a": 8.806, "b": 5.523, "c": 9.723}, "sites": [["Cs", "4c", 0.0046, 0.25, 0.2084], ["Zn", "4c", 0.3231, 0.25, 0.9175], ["P", "4c", 0.2129, 0.25, 0.5775], ["O", "4c", 0.0398, 0.25, 0.5782], ["O", "4c", 0.2764, 0.25, 0.7238], ["O", "8d", 0.2257, 0.5245, 1.0015]], "relaxed_in": "r²SCAN", "starting_structure": "a calculated one from the Materials Project"}, "values": {"band_gap_eV": 5.98, "gap_type": "direct", "valence_top_at": "Γ", "conduction_bottom_at": "Γ", "least_direct_gap_eV": 5.98, "band_gap_with_spin_orbit_eV": 5.98}, "ground_state": {"method": "r²SCAN", "program": "dft", "energy_above_hull_meV_per_atom": 15, "band_gap_eV": 4.78, "magnetic_order": "none"}, "notes_on_the_results": {"notes": ["The valence bands are as high at a point near k = (0.33, 0, 0), to within 0.01 eV.", "Spin–orbit coupling doesn't change the gap in r²SCAN on this structure, and so is taken not to change HSE06's.", "The remaining notes are on the crystal's structure and ground state.", "The crystal lies 15 meV per atom above another structure of this formula, one from the Materials Project in space group P2_1/c."]}, "run_times": {"this_property": ["HSE06 single point with band energies (28 atoms, 18 k-points, bands at 7 k-points): 24 s on 16 vCPUs (AMD EPYC).", "r²SCAN+SOC single point with band energies (28 atoms, 24 k-points, with a search for the band edges over many further k-points): 31 s on 16 vCPUs (AMD EPYC).", "Together these used 15 vCPU-minutes.", "Of these, the runs added for a study of the band edges with spin–orbit coupling (methods run: r²SCAN+SOC) used 8.3 vCPU-minutes.", "A calculation may also rest on runs that weren't added for it."]}}